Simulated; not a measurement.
{"formula": "Ag2Pd3Te8", "space_group": "C2/m", "property": "Bader charges", "method": {"name": "r²SCAN+rVV10, with Bader's analysis of the density", "program": "our DFT code", "known_error": "In our tests on over 100 crystals, our DFT code's and VASP's mean charges of an element differed by 0.01 e in the median, and by about 0.3 e at most, in perchlorates, where our DFT code's match a calculation with all the electrons."}, "notes": ["Sites are numbered by element in the order of the structure's list, and are given only where an element's atoms differ by 0.05 e or more.", "A Bader charge is not an oxidation state: in a salt it's usually smaller, and in an alloy it also counts how the atoms share the space.", "Our own script averages the atoms' charges, and gives any maximum of the density on a bond between two like atoms of a non-metal or metalloid to those atoms.", "Electrons between the atoms, as in an electride, count as an atom's unless the density has a maximum there.", "The values leave out spin–orbit coupling."], "structure": {"cell": {"a": 11.136, "b": 8.065, "c": 7.589, "beta": 97.82}, "sites": [["Ag", "4i", 0.3086, 0, 0.9471], ["Pd", "2a", 0, 0, 0], ["Pd", "4h", 0, 0.2429, 0.5], ["Te", "4i", 0.134, 0, 0.366], ["Te", "4i", 0.37, 0, 0.5994], ["Te", "8j", 0.1178, 0.2311, 0.838]], "relaxed_in": "r²SCAN+rVV10", "starting_structure": "a calculated one from the Alexandria database"}, "values": {"mean_charges_e": {"Ag": 0.14, "Pd": -0.13, "Te": 0.02}, "charges_of_unlike_sites_e": {"Te1": 0.09, "Te2": 0.05, "Te3": -0.04}, "mean_basin_volumes_Å3": {"Ag": 20.9, "Pd": 18.5, "Te": 30.0}}, "ground_state": {"method": "r²SCAN+rVV10", "program": "our DFT code", "energy_above_hull_meV_per_atom": 70, "magnetic_order": "none"}, "run_times": {"this_property": ["Our DFT code, r²SCAN+rVV10 single point with Bader charges (13 atoms, 294 k-points): 67 s on 16 vCPUs (Intel Xeon)."]}}